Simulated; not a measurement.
{"what": "The least recoil energy that knocks Ti off a surface, as in sputtering and in the ion step of plasma atomic layer etching", "surface": "bare TiC(100)", "kick": "It's given to the Ti atom, along the outward normal.", "series": "Other records change the material, its ending, the modifier, its coverage, the kicked atoms or the angle.", "method": "Born–Oppenheimer molecular dynamics in plane-wave PAW DFT, with r²SCAN in VASP, a cutoff of 400 eV and no dipole correction. It has a shifted 2×2 mesh, Gaussian smearing of 0.2 eV, whose free energy it follows, and the PAW files C and Ti_pv.", "search": "The kicked atoms are given one common velocity, and the rest start still, at 0 K. Velocity Verlet moves them on VASP's forces, with no thermostat and a time step that keeps each move under about 0.1 Å. As bonds stretch, the electrons are solved again from spin-polarised starts, and a lower state is taken. A trial near the threshold then goes back to about where that state became the lower. The energy that it still gains is added to the outward motion of the kicked atoms and their ligands. A trial ends once the leading atom has turned back, or has come clear, with whatever it carries, by 2.5 Å more than the covalent radii's sum and at least 4 Å, or by 0.8 Å less once it's over the whole slab and pulled by under 0.2 eV/Å. One that does neither in 1.6 ps or 700 steps, or that nears the slab's next image, counts as not leaving. One that is clear counts as leaving if it has energy to spare. That is its kinetic energy along the normal, less the binding that remains and the numerical drift of the total energy, of which a hot molecule, or one with atoms that weren't kicked, is charged only its rise's share. The binding comes from the slab and the fragment calculated apart, each neutral and as it stands. Kicks are tried until one that takes it off and one that doesn't lie within 6%. That assumes that a stronger kick never does less, which can fail where the atom runs into others or can take them with it. Where that seemed likely, a weaker kick was tried too.", "limits": "This is one site and one direction, and counts only the first flight. What leaves is taken to be neutral, and the electrons stay in their lowest state that was found. Their total spin is free to change, which a real flight may be too quick for, and would then cost more. There are no vibrations, which would spread the threshold, and no spin–orbit coupling, which would lower it for a heavy open-shell atom. It isn't the ion energy at which sputtering begins, since an ion passes on only part of its energy, and that has to be turned outwards.", "check_against_measurements": "Three thresholds in r²SCAN were checked against electron-beam damage. A threshold's largest part is the energy to free an atom, which was checked by 24 elements' cohesive energies, without zero-point or spin–orbit terms. In r²SCAN those are a mean of 0.36 eV (6%) off, and the differences between elements 0.51 eV (25%), of which 94% have the right sign. The three thresholds meet the marks that were set beforehand, and those differences miss theirs, of 20%. Neither check has a surface of this sort, so it's unchecked.", "slab": "Ti₃₂C₃₂, over 75 Å². The slab was cut from the bulk crystal, with 4 atomic layers. The lowest 2 are held at the bulk's places. Its lattice is r²SCAN+rVV10's, from our DFT code. Its free atoms were relaxed in r²SCAN in VASP, to a largest force of 0.01 eV/Å.", "threshold_in_r²SCAN": {"eV": 15.7, "between_eV": [15.27, 16.11], "found": "as the middle of those two kicks, to within 2.7%", "the_Ti_leaves_just_above_it_as": "Ti", "ratio_to_the_frozen_removal_energy": 1.17}, "the_kicked_atoms": {"about": "In r²SCAN, before the kick. Bonds are judged by distance, up to 1.25 times the covalent radii's sum, but none is counted between a compound's cations, and only one for an H on a non-metal. Bader's charges scatter by about 0.1 e between like atoms.", "kicked_mass_Da": 47.9, "depth_of_the_Ti_under_the_highest_atom_Å": 0.1, "bonds_to_the_rest_Å": {"Ti–C": [2.08, 2.16, 2.16, 2.16, 2.16]}, "Bader_charges_e": {"the_kicked_Ti": 1.72, "mean_of_the_atoms_that_hold_it": {"C": -1.7}}}, "frozen_removal_energy": {"about": "The energy to take the kicked atoms far away with every atom frozen, theirs and the slab's, as single points on the r²SCAN structure. The slab and the free atoms are each neutral, and each the lowest that a few starting spins led to. The other methods start from r²SCAN's electronic states, and only rVV10 has long-range dispersion. Nothing relaxes, so it's more than a desorption energy.", "eV": {"r²SCAN": 13.46, "r²SCAN+rVV10": 13.73, "PBEsol": 14.34, "RPBE": 12.71}, "the_methods": "agree that it costs energy", "spread_eV": 1.63, "spread_%_of_r²SCAN's": 12.1, "moments_in_r²SCAN_μB": {"free Ti": 4, "the slab that is left": 0.0}, "note": "That is r²SCAN's lowest state of the free atom, but the real one's has 2 unpaired electrons, by ASE's table."}, "trials_in_r²SCAN": [{"kick_eV": 15.27, "outcome": "the Ti turned back", "after_fs": 216, "steps_calculated": 97, "highest_rise_Å": 3.89, "gained_by_changes_of_spin_state_eV": 0.21, "drift_of_the_total_energy_%_of_the_kick": 0.0}, {"kick_eV": 16.11, "outcome": "Ti leaves", "after_fs": 136, "steps_calculated": 68, "highest_rise_Å": 4.59, "kinetic_energy_along_the_normal_eV": 0.6, "binding_that_remains_eV": 0.47, "spare_eV": 0.1, "gained_by_changes_of_spin_state_eV": 0.12, "drift_of_the_total_energy_%_of_the_kick": 0.2}, {"kick_eV": 17.0, "outcome": "Ti leaves", "after_fs": 117, "steps_calculated": 60, "highest_rise_Å": 4.72, "kinetic_energy_along_the_normal_eV": 1.3, "binding_that_remains_eV": 0.46, "spare_eV": 0.85, "gained_by_changes_of_spin_state_eV": 0.26, "drift_of_the_total_energy_%_of_the_kick": 0.0}, {"kick_eV": 19.14, "outcome": "Ti leaves", "after_fs": 85, "steps_calculated": 53, "highest_rise_Å": 4.64, "kinetic_energy_along_the_normal_eV": 3.65, "binding_that_remains_eV": 0.43, "spare_eV": 3.23, "gained_by_changes_of_spin_state_eV": 0.29, "drift_of_the_total_energy_%_of_the_kick": -0.1}], "least_energy_of_a_particle_that_could_give_the_kick": {"about": "By the kinematics of one elastic head-on collision, from the r²SCAN threshold. They hold only for one direct hit from behind the atom, as by an electron that has crossed a thin foil, and aren't thresholds for a plasma's ions.", "an_ion_eV": {"He": 55.1, "Ne": 18.8, "Ar": 15.8, "Kr": 17.0, "Xe": 20.0}, "an_electron_keV": 271.0}, "tests_of_the_method": {"The frozen removal energy in r²SCAN on a shifted 4×4 mesh": {"eV": 13.61, "difference_eV": 0.15, "difference_%": 1.1}}, "structure": {"about": "In Å, with atoms counted from 0.", "cell": [[8.641, 0.0, 0.0], [0.0, 8.641, 0.0], [0.0, 0.0, 20.5]], "symbols": ["Ti", "Ti", "Ti", "Ti", "Ti", "Ti", "Ti", "Ti", "C", "C", "C", "C", "C", "C", "C", "C", "Ti", "Ti", "Ti", "Ti", "Ti", "Ti", "Ti", "Ti", "C", "C", "C", "C", "C", "C", "C", "C", "Ti", "Ti", "Ti", "Ti", "Ti", "Ti", "Ti", "Ti", "C", "C", "C", "C", "C", "C", "C", "C", "Ti", "Ti", "Ti", "Ti", "Ti", "Ti", "Ti", "Ti", "C", "C", "C", "C", "C", "C", "C", "C"], "positions": [[2.16, 4.321, 2.0], [4.321, 6.481, 2.0], [2.16, 0.0, 2.0], [4.321, 2.16, 2.0], [6.481, 4.321, 2.0], [0.0, 6.481, 2.0], [6.481, 0.0, 2.0], [0.0, 2.16, 2.0], [4.321, 4.321, 2.0], [6.481, 6.481, 2.0], [4.321, 0.0, 2.0], [6.481, 2.16, 2.0], [0.0, 4.321, 2.0], [2.16, 6.481, 2.0], [0.0, 0.0, 2.0], [2.16, 2.16, 2.0], [4.321, 4.321, 4.16], [6.481, 6.481, 4.16], [4.321, 0.0, 4.16], [6.481, 2.16, 4.16], [0.0, 4.321, 4.16], [2.16, 6.481, 4.16], [0.0, 0.0, 4.16], [2.16, 2.16, 4.16], [6.481, 4.321, 4.16], [0.0, 6.481, 4.16], [6.481, 0.0, 4.16], [0.0, 2.16, 4.16], [2.16, 4.321, 4.16], [4.321, 6.481, 4.16], [2.16, 0.0, 4.16], [4.321, 2.16, 4.16], [6.481, 4.321, 6.308], [0.0, 6.481, 6.308], [6.481, 0.0, 6.308], [0.0, 2.16, 6.308], [2.16, 4.321, 6.308], [4.321, 6.481, 6.308], [2.16, 0.0, 6.308], [4.321, 2.16, 6.308], [0.0, 4.321, 6.323], [2.16, 6.481, 6.324], [0.0, 0.0, 6.324], [2.16, 2.16, 6.324], [4.321, 4.321, 6.323], [6.481, 6.481, 6.324], [4.321, 0.0, 6.324], [6.481, 2.16, 6.324], [0.0, 4.321, 8.407], [2.16, 6.481, 8.408], [0.0, 0.0, 8.407], [2.16, 2.16, 8.408], [4.321, 4.321, 8.407], [6.481, 6.481, 8.408], [4.321, 0.0, 8.407], [6.481, 2.16, 8.408], [2.16, 4.321, 8.505], [4.321, 6.481, 8.505], [2.16, 0.0, 8.505], [4.321, 2.16, 8.505], [6.481, 4.321, 8.505], [0.0, 6.481, 8.505], [6.481, 0.0, 8.505], [0.0, 2.16, 8.505]], "held_atoms": [0, 1, 2, 3, 4, 5, 6, 7, 8, 9, 10, 11, 12, 13, 14, 15, 16, 17, 18, 19, 20, 21, 22, 23, 24, 25, 26, 27, 28, 29, 30, 31], "kicked_atoms": [48], "direction_of_the_kick": [0, 0, 1], "moves_of_over_0.2_Å_by_the_end_of_the_trial_at_16.11_eV": {"Ti 32": [0.07, 0.0, 0.19], "Ti 33": [0.0, -0.07, 0.19], "Ti 35": [0.0, 0.07, 0.19], "Ti 36": [-0.07, 0.0, 0.19], "Ti 48": [0.0, 0.0, 4.59], "Ti 54": [0.0, 0.0, 0.41], "C 56": [0.23, 0.0, 0.12], "C 60": [-0.23, 0.0, 0.13], "C 61": [0.0, 0.23, 0.13], "C 63": [0.0, -0.23, 0.13]}}, "run_times": ["r²SCAN relaxation in VASP (64 atoms): 811 s on 32 vCPUs (AMD EPYC).", "single point in VASP (r²SCAN), 7 runs (63 to 64 atoms): 168 to 564 s each on 32 vCPUs (AMD EPYC).", "single points of a free atom or molecule in VASP, in several spin states (r²SCAN) (1 atoms): 1,972 s on 16 vCPUs (AMD EPYC).", "a leg of a r²SCAN trajectory in VASP, 11 runs (64 atoms): 1,486 to 4,831 s each on 32 vCPUs (AMD EPYC, Intel Xeon).", "single points in VASP (r²SCAN, r²SCAN+rVV10, PBEsol, RPBE), 2 runs (63 to 64 atoms): 233 to 288 s each on 32 vCPUs (Intel Xeon).", "single points of a free atom or molecule in VASP, in several spin states (r²SCAN, r²SCAN+rVV10, PBEsol, RPBE) (1 atoms): 1,097 s on 16 vCPUs (AMD EPYC).", "r²SCAN single point in VASP, with Bader's charges by critic2 (64 atoms): 201 s on 32 vCPUs (Intel Xeon)."]}